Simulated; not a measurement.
{"formula": "Au2Zn2Sb", "space_group": "I4/mmm", "property": "plasma frequency and Fermi velocity", "method": {"name": "r²SCAN", "program": "The DFT code and BoltzTraP2 26.3.1", "known_error": "In our tests on 28 metals, its plasma frequencies missed the measured ones by 13% in the median and were mostly too high, most of all in the magnets Fe and FeSn, at 1.7 and 2.6 times the measured."}, "notes": ["BoltzTraP2 interpolated the bands from 1368 irreducible k-points. The sums over the Fermi surface are at 300 K, without spin–orbit coupling. The plasma frequency is Drude's, unscreened. All electrons are taken to have one mean free path λ, which isn't calculated. Correlations that make electrons heavier are left out."], "values": {"plasma_frequency_eV": 6.79, "rms_fermi_velocity_1e5_m_per_s": 9.72, "resistivity_times_mean_free_path_1e-16_ohm_m2": 10.9, "lowest_plasma_frequency_eV": 4.73, "highest_plasma_frequency_eV": 7.61, "resistivity_times_mean_free_path_along_best_axis_1e-16_ohm_m2": 8.95, "resistivity_times_mean_free_path_along_worst_axis_1e-16_ohm_m2": 19.1}, "structure": {"cell": {"a": 3.822, "c": 12.862}, "sites": [["Au", "4e", 0, 0, 0.3895], ["Zn", "4d", 0, 0.5, 0.25], ["Sb", "2a", 0, 0, 0]], "relaxed_in": "r²SCAN", "starting_structure": "a calculated one from the Alexandria database"}, "ground_state": {"method": "r²SCAN", "program": "dft", "energy_above_hull_meV_per_atom": 104, "magnetic_order": "none"}, "notes_on_the_results": {"notes": ["The plasma frequency is 7.61 eV in the ab plane and 4.73 along c, with a root mean square of 6.79. On their own k-mesh, these sums have 0.35 states per eV and atom at the Fermi level.", "The resistivity times λ is 8.95 × 10⁻¹⁶ Ω m² in the ab plane and 19.1 along c, with a harmonic mean of 10.9."]}, "run_times": {"this_property": ["r²SCAN single point with band energies, 5 runs (5 atoms, 512 k-points): from 5 s (bands at 87 k-points) to 21 s (bands at 320 k-points) on 4 vCPUs (AMD EPYC), summing to 70 s.", "r²SCAN single point with band energies, 2 runs (5 atoms, 512 k-points): 9 s (bands at 525 k-points) and 14 s (bands at 1,368 k-points) on 16 vCPUs (AMD EPYC).", "BoltzTraP2, band interpolation and Boltzmann transport, 4 runs (5 atoms, 5 bands): from 14 s (87 irreducible k-points) to 30 s (1,368 irreducible k-points) on 4 vCPUs (AMD EPYC), summing to 78 s.", "Together these used 16 vCPU-minutes."]}}